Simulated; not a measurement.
{"formula": "ScNb", "space_group": "P2_1/m", "property": "plasma frequency and Fermi velocity", "method": {"name": "r²SCAN", "program": "The DFT code and BoltzTraP2 26.3.1", "known_error": "In our tests on 28 metals, its plasma frequencies missed the measured ones by 13% in the median and were mostly too high, most of all in the magnets Fe and FeSn, at 1.7 and 2.6 times the measured."}, "notes": ["BoltzTraP2 interpolated the bands from 1865 irreducible k-points. The sums over the Fermi surface are at 300 K, without spin–orbit coupling. The plasma frequency is Drude's, unscreened. All electrons are taken to have one mean free path λ, which isn't calculated. Correlations that make electrons heavier are left out."], "values": {"plasma_frequency_eV": 3.05, "rms_fermi_velocity_1e5_m_per_s": 3.6, "resistivity_times_mean_free_path_1e-16_ohm_m2": 20.7, "lowest_plasma_frequency_eV": 2.52, "highest_plasma_frequency_eV": 3.5, "resistivity_times_mean_free_path_along_best_axis_1e-16_ohm_m2": 17.6, "resistivity_times_mean_free_path_along_worst_axis_1e-16_ohm_m2": 30.6}, "structure": {"cell": {"a": 2.985, "b": 4.784, "c": 5.958, "beta": 103.62}, "sites": [["Sc", "2e", 0.1799, 0.25, 0.3546], ["Nb", "2e", 0.4212, 0.25, 0.8813]], "relaxed_in": "r²SCAN", "starting_structure": "a calculated one from the Alexandria database"}, "ground_state": {"method": "r²SCAN", "program": "dft", "energy_above_hull_meV_per_atom": 105, "magnetic_order": "none"}, "notes_on_the_results": {"notes": ["The plasma frequency is 3.50 eV at 3° from a, 3.05 along b and 2.52 at 3° from the normal to the ab plane, with a root mean square of 3.05. On their own k-mesh, these sums have 0.57 states per eV and atom at the Fermi level.", "The resistivity times λ is 17.6 × 10⁻¹⁶ Ω m² along a, 18.1 along b and 30.6 normal to the ab plane, with a harmonic mean of 20.7."]}, "run_times": {"this_property": ["r²SCAN single point with band energies, 3 runs (4 atoms, 520 k-points): from 16 s to 25 s (both of those: bands at 320 k-points) on 4 vCPUs (Intel Xeon), summing to 62 s.", "r²SCAN single point with band energies, 2 runs (4 atoms, 520 k-points): 11 s (bands at 708 k-points) and 23 s (bands at 1,865 k-points) on 16 vCPUs (Intel Xeon).", "BoltzTraP2, band interpolation and Boltzmann transport, 3 runs (4 atoms, 4 bands): from 3 s (261 irreducible k-points) to 16 s (1,865 irreducible k-points) on 4 vCPUs (AMD EPYC), summing to 23 s.", "Together these used 15 vCPU-minutes."]}}